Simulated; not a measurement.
{"film": "amorphous In–Ga–Zn oxide (In:Ga:Zn = 3:2:1)", "defect": "an added O₂ molecule", "series": "O₂ molecules in amorphous In–Ga–Zn oxide (In:Ga:Zn = 3:2:1), from site to site", "method": "Plane-wave PAW DFT in our DFT code, at the one k-point (¼, ¼, ¼) and at the film's own fixed lattice. r²SCAN found the structures, with the middle of a smooth cutoff at 330 eV in the searches and then at 540 eV. HSE06, DD-PBE0 and HISS are single points at those structures, at 510 eV. DD-PBE0 has 1/ε∞ = 0.267 of exact exchange, by the film's calculated ε∞, and HISS is a double range-separated hybrid. An even number of electrons was relaxed without spin, and then tested for a lower magnetic state in r²SCAN, but not in the hybrids. \"HSE06, relaxed\" is no single point, but has each structure converged again in HSE06. At each charge DFT relaxed starting structures about the site. Where a first round of those gave a form of the wanted sort, with an even number of electrons, a learned potential proposed more. The lowest form of that sort was taken, which needn't be the lowest in the cell. Where hops were searched, it then settled, step by step, into any lower minimum that it reaches with its charge kept, either over less than 0.2 eV or, if that minimum is no hop away, by a way no higher than its lowest hop. The film wasn't annealed about it. The two added O stay bonded: as a molecule at 0, a superoxide at −1 and a peroxide at −2. Unlike other even forms, the molecule was relaxed with spin, as a triplet, and has to keep at least 1.4 of its spin of 2 on its own atoms. Two separate added O may lie lower, and so may the charge −4, as two oxide ions. The first starts lay within about 3.5 Å of the chosen O, and were followed wherever they relaxed to. No dispersion correction was added, which would lower a molecule's energy in the film. Its turning and rattling are treated as harmonic vibrations, which is crude in a wide void. A formation energy has the Fermi level at the same method's conduction edge, counts O from ½O₂ at rest, and has Kumagai and Oba's correction for a charge's images. A level (q/q′) is the Fermi level at which those charges' lowest forms tie. Unless they say otherwise, levels are counted from the same method's conduction edge in the perfect cell, with its atoms at rest, so a positive one is in the band. The valence edge is that cell's highest filled level, and a level under it means that the holes would rather be in the band. Two charges' forms may lie at different places, and what is calculated from both then includes the energy of that move. The edges are from a 2×2×2 mesh through Γ. Electrons that spread over more than a quarter of the atoms are the band's, and give no value. Atoms' charges and spins, lengths and harmonic wavenumbers are r²SCAN's, the last with all but the defect's own atoms held. A free energy adds the ideal gases, those atoms' modes and an O₂'s spin states, less the chosen O's three modes for each O of the film that those atoms include or replace, and no other change in the film's vibrations or edges. To see whether the glass itself had relaxed, each of r²SCAN's forms was undone and relaxed, which can miss a gain. A form one hop away wasn't, and may include one. It's the end of a hop that was recorded, and others may end lower. In, Ga and Zn count as bonded to O, F or N within 2.65, 2.35 and 2.5 Å, and to Cl within 0.35 more. Two anions are bonded within 2.1 Å, or 2.3 with Cl. A metal's count of O leaves out an added O₂. Its bond to O is broken or made if it passes that length by 0.15 Å on both sides. Coordinates are in Å from the middle of the defect's anions, or from the O that has most of a lone hole, as are a form's distances to the chosen site and to other forms. The film's change leaves out any atom that is added or taken out, with its bonds.", "film's_making": "The film is modelled by 8 cubic, periodic and stoichiometric cells of 174 atoms, with no surface and no hydrogen of their own. A learned potential cooled each from a melt, at 10 K/ps from 1,900 to 700 K, at no pressure. r²SCAN relaxed the cells to zero pressure, though a cube keeps a shear stress of about 1 GPa, and aged them: it put a vacancy (neutral, and +2) or a proton at each O, or a hydride beside each metal atom, relaxed, undid that and relaxed again, and kept any form that was over 0.04 eV lower with no O–O or metal–metal bond. A wider search can still find lower ones. A sputtered or ALD film isn't made so, and its structure may differ.", "known_errors": "At 30 sites of ten such defects in three compositions, r²SCAN's search was repeated with up to twice the starts and other random shakes. Of their 55 forms, 51 kept their energy within 0.05 eV. The other four differed by 0.3 to 0.5 eV (20 to 35% of r²SCAN's mean gap), two each way, so a search can miss a lower form. In cells four times as large, relaxed again in r²SCAN at the lower cutoff and with no new search, 55 formation energies moved by 0.13 eV, and 39 levels by 0.12 (root mean squares; both about 9% of that gap). Those of charged added O, of two holes and of two trapped electrons moved by up to 0.5. At the same structures, 16 r²SCAN levels differed in VASP by 0.04 eV, and 47 formation energies by 0.08 (root mean squares; 3 and 6% of that gap). From each method's conduction edge, 27 two-electron levels of added O, and of N, F or Cl in an O's place, lay on average 0.60 eV higher in r²SCAN than in the RPA with G₀W₀'s edge, and 0.42 higher in HSE06 (20 and 14% of G₀W₀'s gap). DD-PBE0's and HISS's differed from the RPA's by 2 and 4% of it (root mean squares).", "lab_check": "No energy or level of this defect in an amorphous film was compared with a measurement, so those and their trends with composition are unchecked. We found no sound measured energy of a peroxide of In, Ga or Zn. In crystals, the enthalpies of making Li₂O₂, SrO₂ and BaO₂ from their metals' oxides and O₂ were compared with measured ones, at 298 K and with r²SCAN's harmonic modes. HSE06's were too high by 0.29 eV for each added O (a root mean square; 49% of their size), which misses our bar of 0.2 eV, DD-PBE0's by 49%, HISS's by 41% and r²SCAN's by 27%. HSE06's changes between metals were off by 17% of the measured changes, within our bar of 50%. HSE06's gap of amorphous InGaZnO₄ is 21% under measured ones, and DD-PBE0's and HISS's are 8 to 9% over.", "cell": {"atoms": "In36 Ga24 Zn12 O102", "side_Å": 13.03, "film's_density_g/cm³": 6.15}, "site": "cell 4, site 107, an O that was chosen beside its cell's widest void", "cell's_gap_eV": {"r²SCAN": 1.33, "HSE06": 2.38, "DD-PBE0": 3.24, "HISS": 3.36, "HSE06, relaxed": 2.49}, "calculated_static_permittivity_in_the_correction": 14.0, "charges": [{"charge": "0", "starting_structures": "28, of which 2 shared their charge with a band, or had another spin on the molecule", "it_is": "a triplet O₂ molecule", "bonds": ["O–O at 1.214 Å"], "its_anions": [{"atom": "O", "its_metals_(and_how_many_O_each_has)": "In at 2.63 Å (5 O)", "Bader_charge_e": -0.11, "spin": 0.86}, {"atom": "O", "its_metals_(and_how_many_O_each_has)": "none", "Bader_charge_e": -0.05, "spin": 0.91}], "from_the_chosen_site_Å": 2.59, "film's_change": {"furthest_move": "O by 0.17 Å"}, "its_own_atoms'_wavenumbers_cm⁻¹": [1502, 204, 200, 190, 154, 118], "formation_energy_eV": {"r²SCAN": 0.53, "HSE06": 1.01, "DD-PBE0": 0.99, "HISS": 0.93, "HSE06, relaxed": 1.0}, "to_add_for_a_free_energy_eV": {"against": "0.2 bar of O₂", "100 °C": 0.65, "250 °C": 0.89}}, {"charge": "−1", "starting_structures": "14, of which 1 shared their charge with a band, or had another spin on the molecule", "it_is": "a superoxide ion", "bonds": ["O–O at 1.321 Å"], "its_anions": [{"atom": "O", "its_metals_(and_how_many_O_each_has)": "In at 2.36 Å (5 O), In at 2.55 Å (6 O)", "Bader_charge_e": -0.43, "spin": 0.43}, {"atom": "O", "its_metals_(and_how_many_O_each_has)": "Ga at 2.03 Å (5 O)", "Bader_charge_e": -0.38, "spin": 0.47}], "from_the_chosen_site_Å": 2.74, "film's_change": {"furthest_move": "In by 0.92 Å", "move_over_0.5_Å": "1 In and 1 O", "bonds_broken": "2 In–O", "bonds_made": "1 In–O"}, "its_own_atoms'_wavenumbers_cm⁻¹": [1182, 436, 303, 254, 220, 174], "highest_filled_Kohn–Sham_level,_where_it's_over_the_valence_edge_and_lies_at_the_defect,_from_the_conduction_edge_eV": {"r²SCAN": -0.9, "HSE06": -2.07, "DD-PBE0": -2.95, "HSE06, relaxed": -1.99}, "formation_energy_eV": {"r²SCAN": -0.13, "HSE06": 0.0, "DD-PBE0": -0.4, "HISS": -0.69, "HSE06, relaxed": -0.06}, "of_which_the_images'_correction_in_r²SCAN_eV": 0.07, "to_add_for_a_free_energy_eV": {"against": "0.2 bar of O₂", "100 °C": 0.72}}, {"charge": "−2", "starting_structures": "40", "it_is": "a peroxide ion", "bonds": ["O–O at 1.471 Å"], "its_anions": [{"atom": "O", "its_metals_(and_how_many_O_each_has)": "Zn at 2.18 Å (3 O), In at 2.25 Å (5 O), In at 2.28 Å (5 O)", "Bader_charge_e": -0.74}, {"atom": "O", "its_metals_(and_how_many_O_each_has)": "Ga at 1.97 Å (5 O), Ga at 2.31 Å (4 O)", "Bader_charge_e": -0.7}], "from_the_chosen_site_Å": 2.78, "film's_change": {"furthest_move": "In by 0.99 Å", "move_over_0.5_Å": "1 In and 1 O", "bonds_broken": "3 In–O", "bonds_made": "1 In–O"}, "its_own_atoms'_wavenumbers_cm⁻¹": [896, 486, 374, 365, 313, 240], "highest_filled_Kohn–Sham_level,_where_it's_over_the_valence_edge_and_lies_at_the_defect,_from_the_conduction_edge_eV": {"r²SCAN": -0.42, "HSE06": -1.54, "DD-PBE0": -2.41, "HISS": -2.55, "HSE06, relaxed": -1.45}, "formation_energy_eV": {"r²SCAN": -0.11, "HSE06": -0.14, "DD-PBE0": -0.91, "HISS": -1.27, "HSE06, relaxed": -0.27}, "of_which_the_images'_correction_in_r²SCAN_eV": 0.36, "to_add_for_a_free_energy_eV": {"against": "0.2 bar of O₂", "100 °C": 0.77}}], "between_the_charges'_forms_in_r²SCAN_Å": {"0 and −1": 0.3, "0 and −2": 0.7, "−1 and −2": 0.4}, "levels_from_the_conduction_edge_eV": {"(0/−2)": {"r²SCAN": -0.32, "HSE06": -0.57, "DD-PBE0": -0.95, "HISS": -1.1, "HSE06, relaxed": -0.63}, "(0/−1)": {"r²SCAN": -0.66, "HSE06": -1.01, "DD-PBE0": -1.39, "HISS": -1.61, "HSE06, relaxed": -1.06}, "(−1/−2)": {"r²SCAN": 0.02, "HSE06": -0.14, "DD-PBE0": -0.51, "HISS": -0.58, "HSE06, relaxed": -0.21}}, "correlation_energy_U,_the_second_electron's_level_less_the_first's_eV": {"r²SCAN": 0.67, "HSE06": 0.87, "DD-PBE0": 0.89, "HISS": 1.03, "HSE06, relaxed": 0.85}, "stablest_of_these_charges_at_the_conduction_edge,_before_any_hop": {"r²SCAN": "−1", "HSE06": "−2", "DD-PBE0": "−2", "HISS": "−2", "HSE06, relaxed": "−2"}, "those_methods_agree_on_it": false, "note_on_the_runs": "A run of rough relaxations has up to four, with the time of all and the steps of the longest.", "run_times": ["rough r²SCAN relaxations of a search, in our DFT code, 7 runs (176 atoms): 576 to 2,251 s each on 8 vCPUs (AMD EPYC, AMD EPYC 9755).", "rough r²SCAN relaxations of a search, in our DFT code, 27 runs (174 to 176 atoms): 67 to 1,647 s each on 4 vCPUs (AMD EPYC, Intel Xeon).", "relaxations with a learned potential, and not DFT, 2 runs (176 atoms): 7 s each on one shared H100.", "r²SCAN relaxation and single point, in our DFT code (176 atoms): 807 s on 16 vCPUs (AMD EPYC).", "single points in HSE06, DD-PBE0, HISS, with the search for lower states, in our DFT code, 3 runs (176 atoms): 39 to 302 s each on one H100.", "HSE06 relaxation and single point, in our DFT code, 3 runs (176 atoms): 38 to 86 s each on one H100.", "r²SCAN force constants by finite differences, in our DFT code, 4 runs (174 to 176 atoms): 190 to 1,313 s each on 8 vCPUs (AMD EPYC, Intel Xeon).", "r²SCAN relaxation and single point, in our DFT code, 2 runs (176 atoms): 217 to 297 s each on 8 vCPUs (AMD EPYC).", "the molecule O₂ in each method, in our DFT code (2 atoms): 291 s on 8 vCPUs (AMD EPYC).", "rough r²SCAN relaxations of a search, in our DFT code (174 atoms): 7 s on one H200.", "r²SCAN relaxation and single point, in our DFT code (174 atoms): 12 s on one H200.", "single points in HSE06, DD-PBE0, HISS, with the search for lower states, in our DFT code (174 atoms): 38 s on one H200.", "HSE06 relaxation and single point, in our DFT code (174 atoms): 21 s on one H200.", "single points in r²SCAN, HSE06, DD-PBE0, HISS, with the search for lower states, in our DFT code (174 atoms): 120 s on one H200.", "single points in HSE06, with the search for lower states, in our DFT code (174 atoms): 36 s on one H200."]}